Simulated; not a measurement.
{"formula": "Ag2V3PoS6", "space_group": "P-62m", "property": "magnetic ground state among collinear orders", "method": {"name": "r²SCAN", "program": "dft", "known_error": "On insulators without a U in our tests, it told rightly whether a magnet has a net moment or is an antiferromagnet in 124 of 135, missed measured ordered moments by 0.4 μB on average, and gave an order to 9 of 22 that really have none."}, "notes": ["The moments are spins alone, and a site's is that within a sphere whose radius is about 0.4 of its atom's shortest bond.", "A label such as S1 counts that element's sites, in the structure's order.", "The values with spin–orbit coupling rest on a further run, with no atom moved and the spins started along c. All the others leave it out.", "Nearly all the compounds of Po from which the hull is built are copies of like elements' compounds, so a missing competing phase is likelier than usual.", "Without spin–orbit coupling, the gap in r²SCAN of a compound of Pb, Bi or Po can be far wider than the real one, as it is in PbTe and Bi₂Te₃."], "caution": "Some of these results are doubtful; see the notes after them.", "values": {"magnetic_order": "antiferromagnetic", "kind_of_order_is_decided_in_this_method": true, "net_moment_μB_per_formula_unit": 0.0, "site_moments_μB": {"V": [0.88, -0.88, 0.77, -0.77], "S1": [0.05, -0.05]}, "with_spin_orbit": {"sizes_of_spin_moments_μB": {"V": {"from": 0.76, "to": 0.89}}}, "without_it_on_the_same_k_points": {"sizes_of_spin_moments_μB": {"V": {"from": 0.78, "to": 0.89}}}, "list_of_orders": [{"order": "spins opposed in 2/3 of the V–V pairs at 3.15 Å, 2/3 at 3.27 Å, 2/3 at 5.53 Å and none at 8.16 Å (0.5 μB on V)", "energy_meV_per_magnetic_atom": -5.0}, {"order": "spins opposed in half of the V–V pairs at 3.15 Å, all at 3.27 Å, 2/3 at 5.53 Å and none at 8.16 Å (0.6 μB on only 2/3 of the V)", "energy_meV_per_magnetic_atom": -4.3}, {"order": "the ground state's order (spins opposed in 2/3 of the V–V pairs at 3.15 Å, none at 3.27 Å, 2/3 at 5.53 Å and none at 8.16 Å)", "energy_meV_per_magnetic_atom": -3.1}, {"order": "no moments", "energy_meV_per_magnetic_atom": 0}]}, "structure": {"cell": {"a": 5.603, "c": 8.131}, "sites": [["Ag", "2c", "1/3", "2/3", 0], ["V", "3g", 0.3442, 0, 0.5], ["Po", "1a", 0, 0, 0], ["S", "2e", 0, 0, 0.332], ["S", "4h", "1/3", "2/3", 0.3186]], "relaxed_in": "r²SCAN", "starting_structure": "a calculated one, made by putting other elements into a structure from the Materials Project or the Crystallography Open Database, with its cell estimated from like compounds, by learned potentials and a fit to DFT's volumes"}, "ground_state": {"method": "r²SCAN", "program": "dft", "energy_above_hull_meV_per_atom": 0}, "notes_on_the_results": {"notes": ["By their coarse meshes of k-points, the list's energies can be several meV off.", "Spins are opposed in 2/3 of the V–V pairs at 3.18 Å and in none at 3.34 Å. The spins form (100) layers 1.5 to 1.7 Å apart, three up and three down.", "This is the lowest state found from eight collinear starts. The list's distances and energies, per V, are from rougher runs with fewer k-points, on the structure relaxed from parallel spins. With the two compared states relaxed and with the full k-points, this state lies 23 meV per V below the state without moments. The order that is lowest in the list has no final run to set against this one, so the pattern of the opposed spins is in doubt.", "In its magnetic order, a distortion shifts atoms by up to 0.02 Å, which is averaged out in the structure that is given.", "The ground state's band edges weren't searched for again with spin–orbit coupling, so its gap with that may be too wide."]}}